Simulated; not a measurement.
{"formula": "LuRhGe", "space_group": "Pnma", "property": "electric field gradients and quadrupole couplings", "method": {"name": "r²SCAN", "program": "dft", "known_error": "In our tests on 74 crystals, 83 quadrupole couplings of various elements lay typically 10% from the measured ones, and within 25% four times in five, though small ones can be far off."}, "notes": ["The gradients are for atoms at rest. Vzz is the tensor's principal value of largest size. A coupling is the size of eQVzz/h, for the isotope's tabulated quadrupole moment Q (Stone, IAEA, INDC(NDS)-0833, 2021).", "Spin–orbit coupling is left out, which can move the gradients at and beside Lu. In our tests it moved some heavy elements' by next to nothing, and Bi's in Bi₂Se₃ by over half."], "caution": "Some of these results are doubtful; see the notes after them.", "structure": {"cell": {"a": 6.747, "b": 4.219, "c": 7.498}, "sites": [["Lu", "4c", 0.0071, 0.25, 0.1951], ["Rh", "4c", 0.1557, 0.25, 0.565], ["Ge", "4c", 0.2847, 0.25, 0.8911]], "relaxed_in": "r²SCAN", "starting_structure": "a measured one from the Crystallography Open Database"}, "values": {"sites": {"Lu": {"Vzz_1e21_V_per_m2": -8.1, "asymmetry": 0.79, "isotope": "175Lu", "quadrupole_coupling_size_MHz": 684, "highest_NQR_line_MHz": 137}, "Rh": {"Vzz_1e21_V_per_m2": 5.26, "asymmetry": 0.56}, "Ge": {"Vzz_1e21_V_per_m2": 3.92, "asymmetry": 0.58, "Vzz_axis": "at 71° to its shortest bond (to Rh)", "isotope": "73Ge", "quadrupole_coupling_size_MHz": 18.6, "highest_NQR_line_MHz": 3.01}}}, "ground_state": {"method": "r²SCAN", "program": "dft", "energy_above_hull_meV_per_atom": 0, "magnetic_order": "none"}, "notes_on_the_results": {"notes": ["By Löwdin's projections, Ge's p orbital along the axis of Vzz holds 1.00 electrons, and the two across it 1.03 each on average. These counts move charge from anions to cations, so they compare only between sites with like neighbours, and to about 0.03 electron. In our tests an imbalance of under 0.2 electron followed the gradient poorly.", "At Lu and Rh, a coarser mesh of k-points may change the gradient by up to a quarter, or by 0.04 × 10²¹ V/m² where it is small."]}, "run_times": {"this_property": ["r²SCAN single point with electric field gradients, 2 runs (12 atoms): 18 s (432 k-points) and 33 s (896 k-points) on 16 vCPUs (AMD EPYC).", "r²SCAN single point (12 atoms, 432 k-points): 28 s on 16 vCPUs (AMD EPYC).", "Together these used 21 vCPU-minutes."]}}